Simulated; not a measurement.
{"fragment": "Ru(dmpd)2", "formula": "RuC14H22", "covered_by": "O*, 10 in the cell, or 5.9 a nm²", "abbreviations": {"dmpd": "2,4-dimethylpentadienyl, C7H11"}, "face": "Ru(10-15)", "about": "Part of a network of reactions for the thermal atomic layer deposition of Ru on itself. The slab was cut from the crystal at rev-vdW-DF2's lattice (a = 2.711, c = 4.276 Å), and is 7.2 Å thick, with its lowest 50% of atoms held. It has narrow (0001) terraces, between steps of both close-packed sorts. In rev-vdW-DF2's tests of this slab with Cl, CO and an adatom, a finer k-mesh than the energies' moved an energy of adsorption by up to 0.01 eV (0.6%), a wider cell (where the site was the same) by 0.01 eV (0.6%), and more held layers by 0.13 eV (7.0%), where the percentages are of those energies' mean size.", "method": "Plane-wave PAW DFT in our DFT code. rev-vdW-DF2 made the structures and vibrations, from starts that learned potentials proposed, and r²SCAN+rVV10, optB88-vdW and RPBE are single points on those structures. optB88-vdW is close kin to rev-vdW-DF2, so their agreement shows little. RPBE has no dispersion, so it binds large fragments too weakly, to the slab and to each other. A star marks what is adsorbed. Energies are electronic, with no zero-point energy unless they say so. PET-MAD ran with D3 dispersion. The slab is Ru100, with its lowest 50 atoms held, in a cell of 1.69 nm² by 25 Å, with a dipole correction. Its k-mesh is 2×2 shifted for structures and 2×2 shifted for energies, which are extrapolated from a Gaussian smearing of 0.2 eV. Each energy had a search for lower electronic states. rev-vdW-DF2's also tested for a magnet, and the other methods have spin only where it found one. In a bond or a structure the slab's atoms are marked (s) and the layer's (l), and z is from the slab's highest atom under the layer alone. Atoms count as bonded within 1.22 times the sum of their covalent radii plus 0.1 Å, and hollows of different stacking aren't told apart. Wavenumbers are with the slab held still, so by the reduced mass the stretch of a bond to one of its atoms is too low, by up to about half where that atom is much the lighter. The layer is held still too, so the stretch of a heavy atom's bond to one of its light atoms can be several times too low. The layer's copies are spectators, and whatever the equation names is added to them. Every structure has that same count, which stay whole on the slab but are arranged anew, and its energy is taken against the layer alone, as its own search arranged it, which needn't be the lowest way. What is added can squeeze the spectators into the rest of a small cell, which can cost more than on a wide face at this coverage. Only a metal atom that is added, bare or in a complex, may bond to spectators, and not if one of its ligands is their like. Any other bond to one counts as another species, and so as another step. Whether such a layer would form, or last at a process's temperature, isn't tested here.", "the_layer_alone_in_rev-vdW-DF2": {"copies_by_their_bonds": {"O to 3 Ru": 8, "O to 2 Ru": 2}}, "known_errors": ["Against 9 binding energies of H, O and small molecules on Ru, Rh and Ir, derived from measurements, the mean absolute error was 0.33 eV (29% of the mean size) in rev-vdW-DF2, 0.49 (43%) in r²SCAN+rVV10, 0.33 (29%) in optB88-vdW and 0.29 (25%) in RPBE. In rev-vdW-DF2, all of them were too strong. RPBE's error is mostly that of NH₃ and two alkanes, which it binds too weakly or not at all. In rev-vdW-DF2, 7 differences between them of over 0.2 eV (0.61 on average) were 25% off, and 100% had the right sign. So rev-vdW-DF2 missed our pass mark (0.2 eV and 25%, with differences under 50% off and 85% right in sign). Trends between faces are barely tested. No measured case had a halogen, a precursor or a large ligand, or was on Mo or a compound.", "In all 26 whole reactions that were checked against tabulated enthalpies (of metal halides, carbonyls and RuO₄), all four methods put the way from the gaseous precursor to the film too far uphill, by a mean 1.6 to 1.9 eV a molecule (47% to 57% of the mean size). Their spread doesn't show this error, and how it's shared among the steps is unknown.", "That check is of clean faces. Among spectators only two values were checked, water's binding among O on Ru and CO's barrier to burning among O on Rh (with 0.44 of a layer, against the measured 0.5), and the mean absolute error was 0.18 eV (20% of the mean size) in rev-vdW-DF2, 0.33 (37%) in r²SCAN+rVV10, 0.18 (21%) in optB88-vdW and 0.27 (30%) in RPBE. These are too few for a pass.", "A lower arrangement may exist. A fragment that is no step's reactant has seldom had such a start.", "Of 161 random states and tops on covered faces, a search twice as long from another seed found one lower by over 0.1 eV for 29 (18%), by 1.12 eV at most, and only a higher one for 25. It found one for 1 of the 2 that had none.", "In 14 random cases with no spin in the narrower cells, VASP's r²SCAN+rVV10 gave the saddles' heights over their two ends within 0.008 eV of this program's on average (1.0% of their mean size), and 0.04 eV at worst."], "search": "The learned potential PET-MAD relaxed 56 starts, and then 48 changes to the lowest. The starts brought the free molecule down onto the layer or into a hole in it, or took its poses from the clean face, so a lower form may lie behind a barrier. Another learned potential relaxed the lowest again. DFT relaxed 4 of the proposed structures.", "reaction": "Ru(dmpd)2(g) → Ru(dmpd)2*", "its_energy_eV": {"covered": {"rev-vdW-DF2": -2.76, "r²SCAN+rVV10": -3.38, "optB88-vdW": -2.72, "RPBE": 1.18, "range": "4.56 eV, 182% of their mean size (0.66 eV without RPBE)", "signs": "differ, but only by RPBE's"}, "clean": {"rev-vdW-DF2": -4.76, "r²SCAN+rVV10": -5.45, "optB88-vdW": -4.5, "RPBE": -1.31}}, "rise_from_the_clean_face_eV": {"rev-vdW-DF2": 2.01, "r²SCAN+rVV10": 2.06, "optB88-vdW": 1.78, "RPBE": 2.49, "range": "0.71 eV, 34% of their mean size (0.28 eV without RPBE)", "signs": "agree"}, "entrance": "PET-MAD pressed the molecule through the layer onto the slab and lifted it off in several ways, and DFT relaxed only the highest point of the lowest one or two, with the height of its centre held and springs that keep its bonds from stretching far, which can raise it. A point whose layer then moved by over 0.8 Å is passed over, so the easiest way in may be lower. It lay 3.0 Å from the slab, and at 0.10 eV against the free molecule in rev-vdW-DF2. So no clear barrier over the gas was seen, but the potential may hide one further in.", "in_rev-vdW-DF2": {"bonded": "Ru to 5 Ru; H to 1 Ru; C to 1 Ru (×5); C to 2 Ru", "bonded_on_the_clean_face": "Ru to 5 Ru; C to 1 Ru (×6); H to 1 Ru (×2); C to 2 Ru", "bonds_to_the_slab_Å": {"Ru1–Ru(s)": [2.65, 2.74, 2.75, 2.83, 2.88], "H3–Ru(s)": [1.96], "C10–Ru(s)": [2.19], "C12–Ru(s)": [2.42], "C13–Ru(s)": [2.15], "C20–Ru(s)": [2.36], "C30–Ru(s)": [2.22], "C31–Ru(s)": [2.2, 2.45]}, "own_bonds_Å": {"Ru1–C2": 2.22, "Ru1–C5": 2.21, "C2–C5": 1.44, "C5–C6": 1.51, "C5–C10": 1.48, "C10–C12": 1.46, "C12–C13": 1.43, "C12–C16": 1.51, "Ru1–C20": 2.33, "Ru1–C23": 2.17, "C20–C23": 1.44, "C23–C24": 1.5, "Ru1–C28": 2.23, "C23–C28": 1.44, "C28–C30": 1.5, "C30–C31": 1.5, "C30–C34": 1.52}, "bader_charge_e": -0.27, "bader_charges_e": {"Ru1": 0.4, "C2": -0.21, "C5": -0.06, "C6": 0.04, "C10": -0.12, "C12": -0.08, "C13": -0.14, "C16": 0.02, "C20": -0.22, "C23": -0.07, "C24": 0.04, "C28": -0.1, "C30": -0.09, "C31": -0.26, "C34": 0.01}, "work_function_eV": {"the_layer_alone": 5.87, "with_it": 4.51}, "wavenumbers_cm-1": "67 77 93 102 118 121 129 142 166 171 190 197 219 223 226 236 246 268 275 286 300 321 330 351 364 368 380 411 415 446 456 458 470 527 558 569 572 580 644 655 755 775 789 832 851 879 910 917 940 941 947 951 962 982 984 990 997 1007 1012 1024 1029 1061 1083 1126 1186 1202 1242 1250 1312 1323 1326 1338 1342 1352 1358 1360 1366 1372 1376 1401 1409 1415 1421 1425 1426 1436 1450 1452 1455 2472 2834 2845 2897 2914 2917 2919 2925 2949 2958 2972 2983 2990 2993 3023 3023 3027 3035 3046 3056 3074 3110", "to_the_nearest_spectators_Å": ["H32–O(l) 2.21", "H35–O(l) 2.22", "H33–O(l) 2.28"], "structure_Å": "Ru1 0.00 0.00 0.79; C2 0.04 -2.16 1.28; H3 0.65 -2.84 0.59; H4 -0.83 -2.65 1.74; C5 0.86 -1.45 2.22; C6 0.62 -1.79 3.67; H7 1.06 -1.07 4.37; H8 1.11 -2.76 3.85; H9 -0.45 -1.93 3.91; C10 2.18 -0.83 1.95; H11 2.30 0.09 2.54; C12 3.42 -1.60 1.98; C13 3.39 -3.02 1.80; H14 4.17 -3.61 2.28; H15 2.42 -3.52 1.71; C16 4.61 -0.95 2.66; H17 4.71 0.11 2.38; H18 5.55 -1.47 2.42; H19 4.46 -1.00 3.75; C20 0.20 2.05 1.89; H21 -0.32 2.89 1.39; H22 1.06 2.37 2.49; C23 -0.65 1.10 2.55; C24 -0.49 0.96 4.04; H25 -0.96 1.85 4.49; H26 0.57 0.97 4.36; H27 -1.00 0.08 4.45; C28 -1.84 0.59 1.90; H29 -2.21 -0.32 2.38; C30 -2.96 1.46 1.42; C31 -4.30 0.84 1.68; H32 -4.24 -0.19 2.09; H33 -4.95 1.39 2.37; C34 -2.94 2.91 1.88; H35 -2.09 3.50 1.52; H36 -2.96 2.95 2.99; H37 -3.86 3.43 1.55; Ru(s) -0.51 1.18 -1.63; Ru(s) 0.81 -1.21 -1.63; Ru(s) -1.77 -1.06 -0.88; Ru(s) 1.41 2.17 -0.14; Ru(s) 2.72 -0.26 -0.10; Ru(s) -0.51 -3.40 -0.88; Ru(s) 4.12 -2.49 -0.16; Ru(s) -3.10 1.31 -0.79; Ru(s) -5.56 1.40 -0.03; Ru(s) -4.38 -0.91 -0.04; O(l) -3.99 -2.22 1.26; O(l) -1.79 5.20 0.13; O(l) -6.40 2.70 1.20"}, "notes": ["Ru(dmpd)2* is bound differently on the clean face (Ru to 5 Ru; C to 1 Ru (×6); H to 1 Ru (×2); C to 2 Ru), so the two faces' values are of unlike states."], "doubts": ["Some of these results are doubtful; see the notes after them."], "notes_on_the_results": {"doubts": ["In rev-vdW-DF2 1 of 4 starts of Ru(dmpd)2* on the clean face didn't stay as they were. The lowest of those became Ru(CH3C(CH)CHC(CH2)CH3)(dmpd)* + H*, 0.27 eV below the given state, which may be short-lived."]}, "run_times": ["a search for a fragment's layers with the learned potential PET-MAD (140 atoms): 4,876 s on 16 vCPUs (AMD EPYC).", "anneals by molecular dynamics, and relaxations with a learned potential, and not DFT (110 atoms): 48 s on one shared H100.", "relaxations with a learned potential, and not DFT, 2 runs (110 to 147 atoms): 1 to 2 s each on one shared H100.", "rev-vdW-DF2 relaxation of a slab in our DFT code, 9 runs (110 to 147 atoms): 116 to 1,725 s each on 16 vCPUs (AMD EPYC, Intel Xeon).", "rev-vdW-DF2 single point on a slab in our DFT code, with a search for lower electronic states, 8 runs (110 to 147 atoms): 69 to 1,236 s each on 16 vCPUs (AMD EPYC, Intel Xeon).", "a search for a fragment's poses with the learned potential PET-MAD (137 atoms): 2,494 s on 16 vCPUs (Intel Xeon).", "a search for a fragment's poses among spectators with the learned potential PET-MAD (147 atoms): 1,916 s on 16 vCPUs (AMD EPYC).", "r²SCAN+rVV10 single point on a slab in our DFT code, with a search for lower electronic states, 3 runs (110 to 147 atoms): 335 to 688 s each on 16 vCPUs (AMD EPYC, Intel Xeon).", "optB88-vdW single point on a slab in our DFT code, with a search for lower electronic states, 4 runs (110 to 147 atoms): 96 to 1,206 s each on 16 vCPUs (AMD EPYC, Intel Xeon).", "RPBE single point on a slab in our DFT code, with a search for lower electronic states, 4 runs (110 to 147 atoms): 61 to 795 s each on 16 vCPUs (AMD EPYC, Intel Xeon).", "rev-vdW-DF2 force constants of an adsorbate by finite differences in our DFT code, 7 runs (147 atoms): 1,165 to 5,216 s each on 16 vCPUs (AMD EPYC, Intel Xeon).", "rev-vdW-DF2 relaxation with a molecule's height held in our DFT code, with the learned potential PET-MAD choosing the steps, 2 runs (147 atoms): 873 to 1,974 s each on 16 vCPUs (AMD EPYC).", "a single point in our DFT code, with no result as it passed its time limit: 10,804 s on 16 vCPUs (Intel Xeon).", "r²SCAN+rVV10 single point on a slab in our DFT code, with a search for lower electronic states (147 atoms): 2,730 s on 32 vCPUs (AMD EPYC)."]}